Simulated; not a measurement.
{"formula": "C16H6Cl14Si2", "space_group": "P-1", "property": "Bader charges", "method": {"name": "r²SCAN+rVV10, with Bader's analysis of the density", "program": "our DFT code", "known_error": "In our tests on over 100 crystals, our DFT code's and VASP's mean charges of an element differed by 0.01 e in the median, and by about 0.3 e at most, in perchlorates, where our DFT code's match a calculation with all the electrons."}, "notes": ["Sites are numbered by element in the order of the structure's list, and are given only where an element's atoms differ by 0.05 e or more.", "A Bader charge is not an oxidation state: in a salt it's usually smaller, and in an alloy it also counts how the atoms share the space.", "Our own script averages the atoms' charges, and gives any maximum of the density on a bond between two like atoms of a non-metal or metalloid to those atoms.", "The remaining notes are on the crystal's structure and ground state.", "In a crystal of molecules, the gap in r²SCAN+rVV10 was typically 35 to 45% narrower than by G₀W₀ in our tests."], "values": {"mean_charges_e": {"Si": 2.95, "C": -0.01, "H": 0.06, "Cl": -0.43}, "charges_of_unlike_sites_e": {"C1": -0.73, "C2": 0.11, "C3": 0.06, "C4": 0.05, "C5": 0.16, "C6": -0.78, "C7": 0.03, "C8": 0.03, "C9": 0.03, "C10": 0.16, "C11": 0.02, "C12": 0.1, "C13": 0.11, "C14": 0.12, "C15": 0.16, "C16": 0.16, "H1": 0.06, "H2": 0.04, "H3": 0.07, "H4": 0.06, "H5": 0.06, "H6": 0.09, "Cl1": -0.76, "Cl2": -0.76, "Cl3": -0.17, "Cl4": -0.2, "Cl5": -0.77, "Cl6": -0.76, "Cl7": -0.76, "Cl8": -0.77, "Cl9": -0.16, "Cl10": -0.17, "Cl11": -0.17, "Cl12": -0.21, "Cl13": -0.2, "Cl14": -0.21}, "mean_basin_volumes_Å3": {"Si": 4.5, "C": 9.3, "H": 6.2, "Cl": 30.9}}, "structure": {"cell": {"a": 8.617, "b": 12.001, "c": 13.23, "alpha": 81.29, "beta": 83.95, "gamma": 76.75}, "sites": [["Si", "2i", 0.0592, 0.271, 0.0319], ["Si", "2i", 0.1097, 0.7626, 0.2939], ["C", "2i", 0.0401, 0.3047, 0.7533], ["C", "2i", 0.1185, 0.5638, 0.663], ["C", "2i", 0.1493, 0.2123, 0.8264], ["C", "2i", 0.1569, 0.3474, 0.6645], ["C", "2i", 0.1676, 0.6613, 0.6828], ["C", "2i", 0.1992, 0.2618, 0.916], ["C", "2i", 0.2126, 0.4529, 0.6847], ["C", "2i", 0.2902, 0.1692, 0.7541], ["C", "2i", 0.2921, 0.2433, 0.6628], ["C", "2i", 0.3097, 0.648, 0.7303], ["C", "2i", 0.3568, 0.4418, 0.7276], ["C", "2i", 0.4034, 0.537, 0.752], ["C", "2i", 0.408, 0.0694, 0.7692], ["C", "2i", 0.4103, 0.2186, 0.5851], ["C", "2i", 0.4747, 0.8849, 0.4027], ["C", "2i", 0.4744, 0.9589, 0.3098], ["H", "2i", 0.0282, 0.6237, 0.2071], ["H", "2i", 0.0927, 0.1403, 0.8585], ["H", "2i", 0.1011, 0.3693, 0.5915], ["H", "2i", 0.2249, 0.3473, 0.8908], ["H", "2i", 0.3099, 0.2062, 0.9443], ["H", "2i", 0.4344, 0.3576, 0.7443], ["Cl", "2i", 0.0031, 0.0923, 0.6437], ["Cl", "2i", 0.0167, 0.1118, 0.0854], ["Cl", "2i", 0.0531, 0.7961, 0.6509], ["Cl", "2i", 0.0636, 0.4182, 0.3864], ["Cl", "2i", 0.1549, 0.6169, 0.9934], ["Cl", "2i", 0.1641, 0.3288, 0.1385], ["Cl", "2i", 0.2435, 0.6547, 0.4018], ["Cl", "2i", 0.2595, 0.8097, 0.1726], ["Cl", "2i", 0.3301, 0.0827, 0.2933], ["Cl", "2i", 0.3361, 0.9211, 0.5012], ["Cl", "2i", 0.3655, 0.7643, 0.7635], ["Cl", "2i", 0.4073, 0.9815, 0.885], ["Cl", "2i", 0.4148, 0.3151, 0.4752], ["Cl", "2i", 0.4226, 0.4841, 0.1878]], "relaxed_in": "r²SCAN+rVV10", "starting_structure": "a measured one from the Crystallography Open Database"}, "ground_state": {"method": "r²SCAN+rVV10", "program": "our DFT code", "energy_above_hull_meV_per_atom": 230, "magnetic_order": "none"}, "notes_on_the_results": {"notes": ["The basins leave out 4% of the cell, where the density is under 0.001 electrons per bohr³."]}, "run_times": {"this_property": ["Our DFT code, r²SCAN+rVV10 single point with Bader charges (76 atoms, 36 k-points): 76 s on 16 vCPUs (Intel Xeon)."]}}